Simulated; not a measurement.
{"series": "Core levels after adsorption of CH2 on Si(100)", "what_changes": "how the surface is ended", "about": "These values are gathered from the members' own records, and the series may have further members that aren't given here. A pair of members is compared in the methods that have both. The methods disagree on it if two put it in opposite orders, each by more than any stated margin, and it's otherwise too close to tell if one is within that margin. Signs are counted likewise. A percentage is null where the mean size is within the margin. Agreement between methods doesn't show that they're right.", "quantities": [{"quantity": "C 1s binding energy from the clean face's vacuum level, in eV", "methods_and_checks": ["Plane-wave PAW DFT in VASP 6.6.1, as the difference of total energies with and without a core hole, corrected on a surface for the hole's periodic images. Each functional takes the same structure, which r²SCAN+rVV10 in our DFT code relaxed, mostly from a learned potential's proposal. Each element's binding energies are tied to one measured line, so the functionals' agreement on their size shows little, and it's their changes between members that test them. The runs have a frozen core, and on our test molecules r²SCAN's 2p shifts of Al, Si, P and S were on average 6 to 7% larger than all-electron PySCF's, by up to 0.6 eV, and some metals' were off by as large a share or more. A small shift whose initial- and final-state parts nearly cancel can be off by a larger one. A member with unlike atoms of an element gives the sort that its note names. Unless the quantity names an element, that atom can be of another element from one member to the next, as the one that binds comes first. Outside metals each face has its own zero, its vacuum level, so a change of binding energy between faces includes that of their potentials, and spectra wouldn't show it as it stands. Members can differ in their site and coverage, and their own records have the known errors."], "members": [{"member": "bare Si(100), with buckled dimers (p(2×2))", "note": "1s of C in CH2, bonded to 2 H, and to 2 Si of the surface", "r²SCAN": 288.6, "HSE06": 288.6, "PBEsol": 288.65}, {"member": "Si(100)-(2×1), with one Cl on each dimer atom", "note": "1s of C in CH2, bonded to 2 H, and to Cl and Si of the surface; its own record has a doubt. Its energy was slow to settle, probably as electrons drifted into a level that the hole pulls down, so every functional's value may include some or all of that transfer.", "HSE06": 291.18, "PBEsol": 290.95}, {"member": "Si(100)-(2×1), with one H on each dimer atom", "note": "1s of C in CH2, bonded to 2 H, and to 2 Si of the surface; its own record has a doubt", "r²SCAN": 287.47, "HSE06": 287.5, "PBEsol": 287.62}]}, {"quantity": "shift from the substrate's own line, of a surface atom that the species has changed, in eV", "methods_and_checks": ["Plane-wave PAW DFT in VASP 6.6.1, as the difference of total energies with and without a core hole, corrected on a surface for the hole's periodic images. Each functional takes the same structure, which r²SCAN+rVV10 in our DFT code relaxed, mostly from a learned potential's proposal. Each element's binding energies are tied to one measured line, so the functionals' agreement on their size shows little, and it's their changes between members that test them. The runs have a frozen core, and on our test molecules r²SCAN's 2p shifts of Al, Si, P and S were on average 6 to 7% larger than all-electron PySCF's, by up to 0.6 eV, and some metals' were off by as large a share or more. A small shift whose initial- and final-state parts nearly cancel can be off by a larger one. A member with unlike atoms of an element gives the sort that its note names. Unless the quantity names an element, that atom can be of another element from one member to the next, as the one that binds comes first. Outside metals each face has its own zero, its vacuum level, so a change of binding energy between faces includes that of their potentials, and spectra wouldn't show it as it stands. Members can differ in their site and coverage, and their own records have the known errors."], "members": [{"member": "bare Si(100), with buckled dimers (p(2×2))", "note": "2p3/2 of surface Si bonded to 3 Si, and to C of the species", "r²SCAN": -0.17, "HSE06": -0.19, "PBEsol": -0.14}, {"member": "Si(100)-(2×1), with one Cl on each dimer atom", "note": "2p3/2 of surface Si bonded to Cl and 3 Si, and to C of the species", "r²SCAN": 0.7, "HSE06": 0.71, "PBEsol": 0.61}, {"member": "Si(100)-(2×1), with one H on each dimer atom", "note": "2p3/2 of surface Si bonded to 3 Si, and to C of the species; its own record has a doubt", "r²SCAN": 0.19, "HSE06": 0.19, "PBEsol": 0.17}], "agreement": {"margin": 0.1, "all methods": {"on_each_member's_sign": {"agree": 3, "disagree": 0}, "on_each_pair's_order": {"agree": 3, "disagree": 0}}, "HSE06 against r²SCAN": {"on_each_member's_sign": {"agree": 3, "disagree": 0}, "on_each_pair's_order": {"agree": 3, "disagree": 0}, "mean_difference": -0.00333, "mean_absolute_difference_as_percent_of_the_mean_size": 2.8, "mean_absolute_difference_in_changes_between_members_as_percent_of_their_mean_size": 3.4}, "PBEsol against r²SCAN": {"on_each_member's_sign": {"agree": 3, "disagree": 0}, "on_each_pair's_order": {"agree": 3, "disagree": 0}, "mean_difference": -0.0267, "mean_absolute_difference_as_percent_of_the_mean_size": 13.2, "mean_absolute_difference_in_changes_between_members_as_percent_of_their_mean_size": 13.8}}}]}